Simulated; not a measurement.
{"material": "amorphous SiO₂/largely crystalline HfO₂ with an oxide layer of 75% Al and 25% Ba", "family": "dipole layers between amorphous silica and largely crystalline hafnia", "design": {"dopant": "Ba", "codopant": "Al", "share": 75}, "added_cations_1e14_per_cm2": {"Al": 5.44, "Ba": 1.81}, "method": "Learned potentials made this structure. NEP89 quenched the two films, and PET-MAD relaxed them, and then, with every mass set to 25 u, melted the middle of the stack at 5000 K, held it at 3200 K for 4.5 ps, cooled it to 1400 K in 9 ps and then to 100 K, and relaxed it. r²SCAN at 500 eV (PAW, Γ point, dipole correction) then relaxed it for up to 12 steps, towards 0.12 eV/Å. Atoms tagged 0 stayed where the potentials put them, and those tagged 2 moved as one body. The undoped stacks' and crystalline oxides' values were calculated beforehand in the DFT code, with the same PAW files. A threshold shift is the vacuum step of a blank, which is the same stack with a layer of HfO₂, less this stack's.", "check_against_measurements": "This method missed its check: for six elements, differences between mean shifts were 0.32 V off, where 0.25 was allowed and predicting no change gives 0.44. That supports a large change's direction, and not its size. The other quantities are unchecked. Measured with Al alone, in other stacks: +40 mV for each 10¹⁴/cm² (Suarez-Segovia et al., IEEE Electron Device Letters), and +0.12 V for 0.56 nm of its oxide (Zheng et al., IEEE Transactions on Electron Devices, 2022). No measured shift was compared for Ba.", "limits": "There is no silicon channel, gate metal or fixed charge, and the layer was put at the interface by hand. The potentials have no explicit long-range electrostatics. PET-MAD's energies favour large dipoles more than r²SCAN's do, so it probably exaggerates differences between layers. The slab's free faces can set its gap. The melt's height is fixed by an assumed volume for each oxide, which the added thickness mostly repeats.", "note": "This is one small glass. Its step scatters from glass to glass by 0.6 to 1.2 V, depending on the layer, so only the mean of many is a prediction. A state's shares are as the DFT code divides it among the atoms, and another division would give other shares.", "zero_of_the_shifts": "The blank only adds HfO₂ to HfO₂, which should shift nothing, yet its vacuum step lies 0.26 ± 0.05 V from that of the stack with no layer, for an unknown cause. So the zero of these shifts is unsure by about that much, and those from the blank were mostly more negative than the measured ones.", "threshold_shift_of_all_cells_V": {"mean": -0.43, "standard_error": 0.08, "cells": 127, "mean_from_the_stack_with_no_layer": -0.165}, "r2SCAN": {"vacuum_step_hafnia_less_silica_eV": -1.718, "slab_gap_eV": 3.896, "highest_filled_state_shares": {"Si": 0.0, "O": 0.94, "Hf": 0.04, "Al": 0.0, "Ba": 0.02}, "lowest_empty_state_shares": {"Si": 0.0, "O": 0.4, "Hf": 0.6, "Al": 0.0, "Ba": 0.0}, "threshold_shift_V": -0.06, "largest_force_left_eV_per_angstrom": 0.081, "dopants": {"Al": {"effective_coordination_number": 4.19, "oxygen_bond_angstrom": 1.796, "share_of_its_oxygens_on_Si": 0.4, "share_of_its_oxygens_on_Hf": 0.55}, "Ba": {"effective_coordination_number": 5.93, "oxygen_bond_angstrom": 2.683, "share_of_its_oxygens_on_Si": 0.71, "share_of_its_oxygens_on_Hf": 0.36}}, "Si_O_Si_bridges": 42, "oxygens_on_one_Si": 12, "O_O_bonds": 0}, "structure_from_the_learned_potentials": {"cell_angstrom": [10.5, 10.5, 29.0], "elements": "Si O O Si O O O O O O O O O O Si O O O O Si O Si O Si O O O Si O O Si O Si Si O O O O O Si O O Si Si Si Si Si O O O O O O Si Si O O O Si Si Si Si O O O O O O Si Si O O O O O Hf O O Hf Hf O O O Hf Hf O Hf O Hf O O Hf O O O O O O O O O O Hf Hf O Hf O Hf Hf Hf O O Hf O O O O O O O O Hf O O O O O O Hf O O Hf O Hf Hf O Hf O Hf Hf Hf O O O Al Al O Ba Ba O O O O O Al O O Al O O Al O Al", "tags": "0110000011001011011111110101001001100110111010111110011011000011000001101222211212122212221112222212212111211111211122111211212112221111222121221111111111111111111", "positions_angstrom": [[5.218, 5.362, 8.244], [0.843, 6.49, 12.002], [7.954, 3.718, 9.613], [4.324, 3.213, 6.355], [1.137, 1.319, 6.171], [6.629, 0.207, 6.373], [0.399, 10.289, 8.325], [4.559, 6.758, 7.685], [1.635, 5.311, 9.651], [3.193, 4.581, 13.35], [2.836, 3.386, 5.713], [2.194, 7.564, 6.901], [0.909, 7.954, 9.989], [7.838, 1.337, 8.49], [1.487, 3.67, 9.438], [8.836, 5.043, 12.83], [4.456, 1.588, 6.484], [9.464, 9.547, 10.317], [4.162, 6.791, 12.097], [8.046, 1.609, 14.802], [5.282, 5.631, 9.85], [4.59, 9.628, 9.704], [4.036, 10.341, 10.986], [6.18, 2.599, 12.534], [0.028, 6.51, 5.752], [0.806, 0.832, 11.417], [10.154, 7.907, 7.906], [7.326, 5.522, 12.933], [5.563, 3.87, 5.479], [4.366, 4.037, 7.777], [1.414, 2.303, 11.87], [4.326, 9.26, 6.532], [7.028, 4.199, 6.181], [9.286, 4.573, 9.268], [6.787, 6.561, 11.798], [3.38, 8.829, 8.897], [7.637, 2.713, 6.389], [5.497, 8.294, 10.231], [4.694, 2.366, 13.139], [1.472, 2.885, 6.449], [4.569, 6.272, 14.759], [8.444, 0.077, 15.112], [5.421, 6.838, 10.971], [0.607, 7.782, 6.582], [0.625, 6.377, 10.439], [0.201, 0.11, 6.704], [9.761, 0.205, 11.453], [6.392, 4.192, 12.803], [0.305, 3.355, 12.221], [7.115, 1.677, 13.464], [2.26, 2.079, 13.287], [1.792, 2.91, 8.041], [9.182, 0.542, 6.392], [3.537, 6.168, 13.537], [7.73, 2.12, 9.967], [9.522, 5.233, 7.802], [6.399, 2.2, 10.946], [2.277, 2.882, 10.618], [10.381, 8.952, 9.138], [7.81, 1.194, 6.889], [5.103, 0.162, 6.925], [3.623, 8.076, 7.471], [10.391, 3.421, 9.519], [8.783, 1.408, 11.001], [5.194, 0.178, 8.533], [0.514, 9.245, 5.868], [6.644, 5.122, 7.476], [0.252, 3.848, 5.976], [9.777, 5.136, 6.215], [3.466, 3.076, 13.896], [9.594, 5.884, 10.175], [8.309, 4.967, 5.493], [0.158, 1.794, 20.112], [5.479, 8.435, 21.696], [5.48, 5.716, 21.512], [1.982, 6.97, 23.094], [1.981, 5.717, 21.512], [3.446, 3.038, 15.551], [8.923, 5.784, 19.406], [5.477, 1.715, 23.085], [3.728, 7.262, 19.84], [3.727, 0.422, 23.45], [3.745, 10.158, 19.781], [7.228, 9.553, 21.982], [0.229, 4.308, 22.0], [1.976, 3.19, 21.703], [3.737, 8.61, 18.334], [7.225, 2.862, 23.52], [8.976, 1.715, 23.088], [8.978, 3.193, 21.707], [9.82, 9.958, 12.885], [0.302, 3.073, 18.512], [7.272, 9.792, 19.897], [7.228, 8.117, 23.516], [1.972, 0.466, 21.499], [8.983, 5.721, 21.518], [8.975, 0.468, 21.499], [1.981, 8.437, 21.696], [5.111, 2.232, 18.254], [0.226, 2.862, 23.521], [5.477, 0.464, 21.498], [3.716, 4.633, 19.6], [3.728, 4.305, 21.992], [1.733, 0.566, 19.409], [8.975, 3.989, 18.451], [5.402, 5.927, 19.373], [3.73, 8.118, 23.515], [1.935, 6.066, 19.365], [3.656, 3.5, 17.612], [7.137, 3.389, 17.719], [8.921, 9.239, 18.06], [0.033, 7.013, 19.266], [5.48, 6.969, 23.095], [5.395, 4.684, 17.504], [2.122, 7.429, 17.843], [5.658, 9.589, 17.997], [7.225, 0.42, 23.455], [3.732, 5.673, 23.467], [2.109, 9.869, 17.775], [6.978, 4.597, 19.804], [7.3, 7.05, 19.113], [3.73, 9.553, 21.978], [7.524, 1.675, 18.948], [0.407, 4.615, 19.906], [7.23, 5.674, 23.472], [0.243, 3.364, 16.55], [8.98, 8.44, 21.704], [0.321, 9.634, 19.814], [9.106, 0.402, 19.35], [5.479, 3.189, 21.701], [0.237, 5.674, 23.475], [1.975, 1.715, 23.087], [1.923, 4.858, 17.63], [5.75, 0.605, 19.335], [5.983, 6.23, 16.119], [5.009, 7.141, 17.66], [0.23, 9.555, 21.98], [0.224, 0.42, 23.456], [8.982, 6.972, 23.1], [0.349, 8.536, 17.666], [7.228, 4.307, 21.997], [10.403, 1.044, 17.89], [3.726, 2.863, 23.516], [0.234, 8.118, 23.514], [9.886, 3.884, 13.557], [0.515, 6.595, 13.687], [7.388, 7.742, 16.445], [1.044, 1.17, 15.617], [2.347, 9.136, 12.121], [7.328, 2.302, 16.096], [7.234, 6.253, 14.39], [0.241, 9.228, 15.789], [10.089, 6.482, 16.743], [2.239, 7.058, 13.988], [8.614, 6.606, 15.657], [9.383, 2.452, 14.398], [0.365, 5.057, 14.562], [7.261, 8.572, 18.088], [7.678, 5.14, 16.557], [2.307, 2.262, 18.421], [9.486, 9.304, 14.52], [9.57, 7.506, 14.29], [0.599, 5.044, 16.335]]}, "structure_after_r2SCAN": {"cell_angstrom": [10.5, 10.5, 29.0], "elements": "Si O O Si O O O O O O O O O O Si O O O O Si O Si O Si O O O Si O O Si O Si Si O O O O O Si O O Si Si Si Si Si O O O O O O Si Si O O O Si Si Si Si O O O O O O Si Si O O O O O Hf O O Hf Hf O O O Hf Hf O Hf O Hf O O Hf O O O O O O O O O O Hf Hf O Hf O Hf Hf Hf O O Hf O O O O O O O O Hf O O O O O O Hf O O Hf O Hf Hf O Hf O Hf Hf Hf O O O Al Al O Ba Ba O O O O O Al O O Al O O Al O Al", "tags": "0110000011001011011111110101001001100110111010111110011011000011000001101222211212122212221112222212212111211111211122111211212112221111222121221111111111111111111", "positions_angstrom": [[5.218, 5.362, 8.244], [0.964, 6.486, 11.916], [7.991, 3.743, 9.605], [4.324, 3.213, 6.355], [1.137, 1.319, 6.171], [6.629, 0.207, 6.373], [0.399, 10.289, 8.325], [4.559, 6.758, 7.685], [1.687, 5.358, 9.564], [3.194, 4.547, 13.172], [2.836, 3.386, 5.713], [2.194, 7.564, 6.901], [0.944, 7.996, 9.966], [7.838, 1.337, 8.49], [1.532, 3.716, 9.404], [8.865, 4.923, 12.564], [4.456, 1.588, 6.484], [9.435, 9.544, 10.288], [4.17, 6.806, 11.994], [8.087, 1.565, 14.626], [5.29, 5.611, 9.839], [4.607, 9.628, 9.688], [4.079, 10.332, 10.983], [6.213, 2.576, 12.398], [0.028, 6.51, 5.752], [0.865, 0.826, 11.228], [10.154, 7.907, 7.906], [7.386, 5.458, 12.748], [5.563, 3.87, 5.479], [4.366, 4.037, 7.777], [1.497, 2.266, 11.732], [4.326, 9.26, 6.532], [7.028, 4.199, 6.181], [9.32, 4.602, 9.273], [6.824, 6.578, 11.711], [3.38, 8.829, 8.897], [7.637, 2.713, 6.389], [5.536, 8.297, 10.161], [4.747, 2.346, 13.01], [1.472, 2.885, 6.449], [4.669, 6.169, 14.559], [8.438, 0.026, 14.954], [5.449, 6.853, 10.904], [0.607, 7.782, 6.582], [0.681, 6.405, 10.366], [0.201, 0.11, 6.704], [9.811, 0.238, 11.365], [6.4, 4.172, 12.64], [0.418, 3.32, 12.14], [7.15, 1.635, 13.298], [2.349, 2.0, 13.125], [1.792, 2.91, 8.041], [9.182, 0.542, 6.392], [3.569, 6.122, 13.4], [7.766, 2.139, 9.923], [9.522, 5.233, 7.802], [6.399, 2.167, 10.824], [2.375, 2.915, 10.536], [10.381, 8.952, 9.138], [7.81, 1.194, 6.889], [5.103, 0.162, 6.925], [3.623, 8.076, 7.471], [10.439, 3.472, 9.536], [8.833, 1.45, 10.955], [5.194, 0.178, 8.533], [0.514, 9.245, 5.868], [6.644, 5.122, 7.476], [0.252, 3.848, 5.976], [9.777, 5.136, 6.215], [3.506, 3.05, 13.72], [9.641, 5.942, 10.137], [8.309, 4.967, 5.493], [0.272, 1.742, 19.835], [5.588, 8.409, 21.385], [5.589, 5.69, 21.2], [2.091, 6.945, 22.782], [2.09, 5.691, 21.2], [3.495, 3.014, 15.36], [9.023, 5.763, 19.056], [5.586, 1.689, 22.774], [3.837, 7.257, 19.559], [3.836, 0.396, 23.138], [3.846, 10.129, 19.487], [7.337, 9.527, 21.671], [0.338, 4.282, 21.688], [2.085, 3.164, 21.392], [3.829, 8.595, 18.04], [7.334, 2.836, 23.208], [9.085, 1.689, 22.776], [9.087, 3.168, 21.395], [9.947, 10.01, 12.801], [0.389, 3.03, 18.256], [7.362, 9.742, 19.582], [7.337, 8.091, 23.204], [2.081, 0.441, 21.187], [9.092, 5.696, 21.207], [9.084, 0.442, 21.188], [2.09, 8.411, 21.384], [5.205, 2.222, 18.022], [0.335, 2.836, 23.21], [5.586, 0.438, 21.186], [3.814, 4.613, 19.33], [3.837, 4.279, 21.681], [1.853, 0.543, 19.118], [9.072, 3.904, 18.239], [5.5, 5.929, 19.094], [3.839, 8.093, 23.203], [2.035, 6.055, 19.088], [3.748, 3.49, 17.383], [7.21, 3.368, 17.524], [9.017, 9.208, 17.787], [0.142, 6.997, 19.04], [5.588, 6.943, 22.783], [5.481, 4.666, 17.253], [2.218, 7.418, 17.578], [5.753, 9.582, 17.688], [7.334, 0.395, 23.143], [3.841, 5.648, 23.155], [2.217, 9.868, 17.471], [7.076, 4.58, 19.509], [7.379, 7.039, 18.85], [3.838, 9.528, 21.667], [7.609, 1.64, 18.704], [0.526, 4.596, 19.602], [7.339, 5.648, 23.161], [0.356, 3.345, 16.304], [9.089, 8.414, 21.393], [0.435, 9.605, 19.498], [9.194, 0.373, 19.056], [5.588, 3.163, 21.389], [0.346, 5.649, 23.164], [2.084, 1.689, 22.775], [2.055, 4.869, 17.341], [5.839, 0.576, 19.04], [6.088, 6.194, 15.9], [5.098, 7.133, 17.384], [0.339, 9.53, 21.669], [0.333, 0.394, 23.144], [9.091, 6.946, 22.789], [0.457, 8.526, 17.444], [7.337, 4.282, 21.686], [10.464, 1.029, 17.608], [3.835, 2.837, 23.204], [0.342, 8.092, 23.203], [9.916, 3.843, 13.394], [0.582, 6.606, 13.575], [7.48, 7.732, 16.194], [1.127, 1.135, 15.379], [2.368, 9.114, 12.052], [7.367, 2.301, 15.888], [7.373, 6.123, 14.232], [0.319, 9.206, 15.57], [10.173, 6.449, 16.575], [2.302, 7.008, 13.941], [8.712, 6.574, 15.476], [9.42, 2.405, 14.227], [0.34, 5.063, 14.384], [7.351, 8.567, 17.831], [7.811, 5.164, 16.466], [2.402, 2.245, 18.166], [9.518, 9.289, 14.369], [9.616, 7.499, 14.11], [0.693, 5.026, 16.123]]}, "run_times": ["melt and quench of 2 cells with the learned potential PET-MAD, 64 runs (163 atoms): 2,420 to 5,878 s each on 4 vCPUs (AMD EPYC, Intel Xeon).", "r²SCAN relaxation, 127 runs (163 atoms): 106 to 1,000 s each on 16 vCPUs (AMD EPYC, Intel Xeon).", "HSE06 single point, 4 runs (163 atoms): 404 to 1,352 s each on 16 vCPUs (AMD EPYC, Intel Xeon)."]}